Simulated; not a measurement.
{"material": "amorphous SiO₂/largely crystalline HfO₂ with an oxide layer of 75% Th and 25% Ge", "family": "dipole layers between amorphous silica and largely crystalline hafnia", "design": {"dopant": "Ge", "codopant": "Th", "share": 75}, "added_cations_1e14_per_cm2": {"Ge": 1.81, "Th": 5.44}, "method": "Learned potentials made this structure. NEP89 quenched the two films, and PET-MAD relaxed them, and then, with every mass set to 25 u, melted the middle of the stack at 5000 K, held it at 3200 K for 4.5 ps, cooled it to 1400 K in 9 ps and then to 100 K, and relaxed it. r²SCAN at 500 eV (PAW, Γ point, dipole correction) then relaxed it for up to 12 steps, towards 0.12 eV/Å. Atoms tagged 0 stayed where the potentials put them, and those tagged 2 moved as one body. The undoped stacks' and crystalline oxides' values were calculated beforehand in the DFT code, with the same PAW files. A threshold shift is the vacuum step of a blank, which is the same stack with a layer of HfO₂, less this stack's.", "check_against_measurements": "This method missed its check: for six elements, differences between mean shifts were 0.32 V off, where 0.25 was allowed and predicting no change gives 0.44. That supports a large change's direction, and not its size. The other quantities are unchecked. No measured shift was compared for Ge. No measured shift was compared for Th.", "limits": "There is no silicon channel, gate metal or fixed charge, and the layer was put at the interface by hand. The potentials have no explicit long-range electrostatics. PET-MAD's energies favour large dipoles more than r²SCAN's do, so it probably exaggerates differences between layers. The slab's free faces can set its gap. The melt's height is fixed by an assumed volume for each oxide, which the added thickness mostly repeats.", "note": "This is one small glass. Its step scatters from glass to glass by 0.6 to 1.2 V, depending on the layer, so only the mean of many is a prediction. A state's shares are as the DFT code divides it among the atoms, and another division would give other shares.", "zero_of_the_shifts": "The blank only adds HfO₂ to HfO₂, which should shift nothing, yet its vacuum step lies 0.26 ± 0.05 V from that of the stack with no layer, for an unknown cause. So the zero of these shifts is unsure by about that much, and those from the blank were mostly more negative than the measured ones.", "threshold_shift_of_all_cells_V": {"mean": -0.305, "standard_error": 0.062, "cells": 126, "mean_from_the_stack_with_no_layer": -0.036}, "r2SCAN": {"vacuum_step_hafnia_less_silica_eV": -1.235, "slab_gap_eV": 4.242, "highest_filled_state_shares": {"O": 0.94, "Si": 0.03, "Hf": 0.0, "Th": 0.03, "Ge": 0.0}, "lowest_empty_state_shares": {"O": 0.4, "Si": 0.0, "Hf": 0.56, "Th": 0.03, "Ge": 0.01}, "threshold_shift_V": -0.182, "largest_force_left_eV_per_angstrom": 0.115, "dopants": {"Ge": {"effective_coordination_number": 4.42, "oxygen_bond_angstrom": 1.791, "share_of_its_oxygens_on_Si": 0.22, "share_of_its_oxygens_on_Hf": 0.67}, "Th": {"effective_coordination_number": 6.09, "oxygen_bond_angstrom": 2.35, "share_of_its_oxygens_on_Si": 0.41, "share_of_its_oxygens_on_Hf": 0.63}}, "Si_O_Si_bridges": 42, "oxygens_on_one_Si": 12, "O_O_bonds": 0}, "structure_from_the_learned_potentials": {"cell_angstrom": [10.5, 10.5, 30.0], "elements": "O O O O O O Si O O O O O Si Si O O Si O O Si O O Si Si O O O Si O Si Si O O O O O Si O O O Si O O Si Si Si O Si Si Si Si Si O O Si Si O O O O O Si O O Si O O O O O O O Hf O Hf Hf O Hf Hf Hf O Hf O O O O O O O Hf Hf O Hf Hf O O O O Hf O O O Hf O O O O Hf O O O O O Hf O O O Hf Hf Hf O Hf O O O Hf Hf O O O O O O O O O O Hf Hf O O O Hf O O O O Th O Th O Th O O Ge O O O Th O Ge O O Th O Th O O", "tags": "110111010000111101000011111101010110011010100010111110011111100110000001211121212222122121212111212211212112111221112111122221221122122221211122111111111111111111111111", "positions_angstrom": [[8.49, 3.528, 11.583], [1.087, 8.456, 12.152], [5.738, 10.232, 6.483], [8.179, 8.659, 12.436], [3.267, 3.806, 11.865], [4.676, 1.024, 10.75], [6.43, 6.566, 7.711], [0.6, 3.76, 11.981], [1.25, 0.537, 7.596], [0.655, 1.933, 5.476], [3.642, 8.702, 6.921], [6.142, 5.999, 9.233], [5.314, 3.021, 14.12], [5.184, 6.902, 10.205], [10.048, 1.358, 9.299], [5.747, 9.92, 12.719], [0.728, 7.141, 8.112], [2.274, 1.849, 9.614], [9.621, 7.134, 5.565], [8.644, 1.46, 8.45], [10.139, 5.967, 7.869], [3.02, 0.403, 5.803], [4.784, 4.398, 11.749], [0.227, 1.097, 14.313], [5.96, 8.034, 11.04], [7.002, 1.464, 11.726], [9.274, 4.734, 13.797], [1.933, 4.611, 12.374], [0.461, 9.756, 5.37], [6.579, 8.552, 12.484], [0.999, 1.764, 8.633], [4.608, 5.911, 11.309], [2.16, 6.698, 7.46], [0.832, 7.4, 9.704], [5.859, 3.622, 10.818], [4.944, 6.432, 6.997], [1.363, 0.512, 5.979], [7.681, 2.454, 9.315], [8.983, 8.451, 16.174], [7.773, 0.113, 8.224], [3.39, 0.67, 9.858], [8.379, 9.39, 6.054], [9.862, 2.401, 13.79], [7.14, 9.61, 7.111], [4.124, 10.233, 6.86], [3.674, 7.267, 7.632], [1.922, 6.015, 11.593], [10.28, 2.947, 6.46], [0.756, 7.103, 11.29], [8.57, 10.083, 16.111], [1.932, 9.809, 12.356], [7.263, 2.788, 10.829], [5.075, 5.734, 17.097], [0.056, 8.493, 7.517], [9.87, 8.713, 6.064], [5.546, 0.87, 12.106], [3.076, 9.6, 13.504], [9.892, 6.558, 11.927], [4.201, 3.469, 15.255], [9.582, 0.16, 14.97], [7.023, 6.694, 18.893], [9.252, 5.818, 6.513], [8.962, 2.128, 6.998], [6.438, 7.582, 13.807], [9.648, 3.612, 12.68], [9.746, 4.379, 5.869], [3.961, 7.389, 9.227], [6.796, 8.162, 7.774], [7.65, 5.815, 6.919], [4.055, 0.388, 8.354], [0.745, 3.134, 7.776], [2.57, 10.15, 10.878], [5.194, 6.654, 23.1], [8.705, 1.636, 20.983], [1.617, 0.26, 19.377], [1.805, 5.608, 19.297], [5.194, 2.77, 24.573], [6.938, 8.236, 20.304], [3.444, 4.066, 24.203], [3.147, 2.233, 16.604], [1.694, 2.771, 24.575], [6.945, 9.317, 24.2], [10.444, 0.287, 22.814], [6.944, 2.816, 22.618], [7.005, 9.964, 15.766], [5.197, 8.022, 24.571], [5.194, 10.463, 24.625], [3.467, 4.433, 18.975], [3.442, 2.816, 22.618], [5.155, 5.621, 19.384], [3.444, 9.317, 24.2], [6.463, 9.051, 18.377], [6.942, 4.066, 24.203], [0.01, 3.036, 20.545], [1.639, 9.424, 20.882], [1.737, 1.633, 20.966], [3.444, 0.288, 22.811], [3.285, 9.687, 18.921], [8.692, 6.653, 23.101], [10.448, 8.067, 22.614], [1.868, 6.515, 17.372], [1.5, 6.874, 20.865], [10.444, 9.314, 24.202], [8.686, 9.538, 20.117], [3.445, 5.539, 22.814], [10.158, 6.898, 18.781], [5.165, 4.182, 20.836], [1.694, 6.652, 23.098], [8.863, 0.29, 17.51], [10.383, 1.472, 19.154], [7.218, 1.521, 19.043], [8.695, 8.022, 24.572], [8.694, 10.463, 24.63], [6.89, 2.94, 20.541], [2.858, 1.792, 18.631], [5.36, 6.927, 20.965], [10.445, 2.814, 22.621], [0.346, 7.866, 16.997], [10.416, 8.211, 20.417], [3.429, 3.017, 20.477], [8.708, 6.983, 20.9], [5.195, 1.403, 23.1], [3.445, 8.066, 22.616], [1.694, 5.212, 24.626], [5.194, 5.212, 24.627], [8.721, 5.409, 19.142], [1.694, 1.403, 23.102], [8.696, 2.772, 24.576], [0.476, 9.246, 18.599], [5.111, 1.675, 20.747], [8.69, 5.212, 24.629], [6.943, 5.539, 22.813], [8.826, 4.323, 17.278], [6.948, 8.067, 22.615], [1.694, 8.021, 24.57], [6.947, 0.291, 22.813], [1.695, 10.462, 24.628], [3.527, 8.429, 20.546], [10.443, 4.066, 24.204], [1.226, 1.769, 15.427], [5.284, 9.443, 20.608], [1.763, 4.155, 20.852], [8.696, 1.404, 23.104], [10.442, 5.539, 22.815], [0.134, 4.415, 19.016], [5.055, 2.345, 17.387], [3.554, 6.93, 19.263], [6.373, 7.836, 16.322], [1.478, 8.943, 15.781], [3.19, 5.751, 15.754], [10.475, 6.336, 15.595], [6.649, 4.024, 16.635], [3.651, 0.289, 16.156], [6.728, 2.796, 14.82], [8.769, 0.644, 19.274], [4.814, 1.771, 13.247], [6.793, 4.246, 18.938], [5.402, 4.396, 13.249], [10.463, 4.122, 15.756], [7.451, 6.03, 15.667], [3.072, 9.4, 15.254], [0.939, 0.44, 13.01], [1.935, 4.869, 13.996], [5.2, 0.374, 18.609], [4.077, 7.986, 15.624], [8.859, 7.04, 13.838], [8.687, 4.13, 20.666], [2.032, 3.966, 16.673]]}, "structure_after_r2SCAN": {"cell_angstrom": [10.5, 10.5, 30.0], "elements": "O O O O O O Si O O O O O Si Si O O Si O O Si O O Si Si O O O Si O Si Si O O O O O Si O O O Si O O Si Si Si O Si Si Si Si Si O O Si Si O O O O O Si O O Si O O O O O O O Hf O Hf Hf O Hf Hf Hf O Hf O O O O O O O Hf Hf O Hf Hf O O O O Hf O O O Hf O O O O Hf O O O O O Hf O O O Hf Hf Hf O Hf O O O Hf Hf O O O O O O O O O O Hf Hf O O O Hf O O O O Th O Th O Th O O Ge O O O Th O Ge O O Th O Th O O", "tags": "110111010000111101000011111101010110011010100010111110011111100110000001211121212222122121212111212211212112111221112111122221221122122221211122111111111111111111111111", "positions_angstrom": [[8.45, 3.514, 11.482], [1.074, 8.337, 12.144], [5.738, 10.232, 6.483], [8.251, 8.611, 12.347], [3.268, 3.728, 11.663], [4.639, 0.909, 10.732], [6.43, 6.566, 7.711], [0.587, 3.667, 11.763], [1.25, 0.537, 7.596], [0.655, 1.933, 5.476], [3.642, 8.702, 6.921], [6.142, 5.999, 9.233], [5.368, 2.927, 13.949], [5.184, 6.904, 10.192], [10.043, 1.365, 9.297], [5.843, 9.881, 12.705], [0.728, 7.141, 8.112], [2.263, 1.814, 9.624], [9.621, 7.134, 5.565], [8.644, 1.46, 8.45], [10.139, 5.967, 7.869], [3.02, 0.403, 5.803], [4.762, 4.362, 11.609], [0.276, 0.994, 14.125], [5.98, 8.045, 10.98], [6.967, 1.454, 11.629], [9.353, 4.615, 13.668], [1.924, 4.482, 12.207], [0.461, 9.756, 5.37], [6.654, 8.516, 12.412], [0.999, 1.764, 8.633], [4.608, 5.913, 11.302], [2.16, 6.698, 7.46], [0.877, 7.421, 9.678], [5.824, 3.608, 10.662], [4.944, 6.432, 6.997], [1.363, 0.512, 5.979], [7.652, 2.467, 9.231], [9.06, 8.317, 15.965], [7.773, 0.113, 8.224], [3.358, 0.609, 9.828], [8.379, 9.39, 6.054], [9.896, 2.272, 13.578], [7.14, 9.61, 7.111], [4.124, 10.233, 6.86], [3.674, 7.267, 7.632], [1.934, 5.938, 11.52], [10.28, 2.947, 6.46], [0.762, 7.019, 11.225], [8.645, 9.942, 15.887], [1.961, 9.681, 12.224], [7.219, 2.777, 10.737], [5.145, 5.595, 16.87], [0.056, 8.493, 7.517], [9.87, 8.713, 6.064], [5.554, 0.789, 12.044], [3.164, 9.472, 13.304], [9.886, 6.425, 11.751], [4.308, 3.391, 15.118], [9.648, 0.022, 14.744], [7.119, 6.556, 18.618], [9.252, 5.818, 6.513], [8.962, 2.128, 6.998], [6.5, 7.484, 13.675], [9.661, 3.516, 12.52], [9.746, 4.379, 5.869], [3.961, 7.389, 9.227], [6.796, 8.162, 7.774], [7.65, 5.815, 6.919], [4.055, 0.388, 8.354], [0.745, 3.134, 7.776], [2.532, 10.001, 10.724], [5.296, 6.479, 22.835], [8.805, 1.467, 20.725], [1.72, 0.092, 19.146], [1.908, 5.449, 19.031], [5.295, 2.595, 24.308], [7.042, 8.082, 20.047], [3.545, 3.891, 23.938], [3.239, 2.126, 16.417], [1.796, 2.596, 24.31], [7.047, 9.142, 23.936], [10.546, 0.112, 22.55], [7.046, 2.641, 22.354], [7.077, 9.839, 15.575], [5.298, 7.847, 24.306], [5.295, 10.288, 24.36], [3.572, 4.283, 18.733], [3.544, 2.64, 22.353], [5.246, 5.466, 19.15], [3.546, 9.142, 23.936], [6.597, 8.948, 18.165], [7.043, 3.891, 23.938], [0.118, 2.885, 20.285], [1.73, 9.27, 20.652], [1.842, 1.474, 20.719], [3.546, 0.113, 22.546], [3.393, 9.545, 18.691], [8.794, 6.478, 22.836], [10.549, 7.892, 22.349], [1.985, 6.423, 17.14], [1.593, 6.705, 20.6], [10.546, 9.139, 23.937], [8.796, 9.383, 19.876], [3.547, 5.364, 22.549], [10.247, 6.745, 18.523], [5.26, 4.025, 20.601], [1.795, 6.477, 22.834], [8.996, 0.16, 17.267], [10.491, 1.319, 18.913], [7.333, 1.392, 18.782], [8.796, 7.846, 24.307], [8.795, 10.288, 24.365], [6.993, 2.792, 20.29], [2.951, 1.652, 18.41], [5.473, 6.765, 20.711], [10.547, 2.639, 22.356], [0.44, 7.731, 16.766], [10.517, 8.046, 20.163], [3.524, 2.866, 20.227], [8.806, 6.815, 20.643], [5.297, 1.228, 22.835], [3.547, 7.891, 22.351], [1.795, 5.037, 24.361], [5.295, 5.037, 24.362], [8.816, 5.26, 18.902], [1.796, 1.228, 22.838], [8.797, 2.597, 24.311], [0.575, 9.094, 18.368], [5.215, 1.516, 20.481], [8.792, 5.037, 24.364], [7.044, 5.364, 22.548], [8.888, 4.17, 17.06], [7.049, 7.892, 22.35], [1.795, 7.846, 24.305], [7.048, 0.116, 22.548], [1.797, 10.287, 24.363], [3.63, 8.28, 20.298], [10.545, 3.891, 23.94], [1.254, 1.677, 15.251], [5.388, 9.286, 20.377], [1.863, 4.0, 20.592], [8.798, 1.229, 22.839], [10.543, 5.364, 22.55], [0.232, 4.262, 18.755], [5.151, 2.207, 17.184], [3.652, 6.779, 19.031], [6.436, 7.699, 16.159], [1.553, 8.843, 15.554], [3.279, 5.639, 15.52], [10.581, 6.213, 15.378], [6.729, 3.884, 16.432], [3.71, 0.188, 15.947], [6.811, 2.689, 14.577], [8.874, 0.489, 19.031], [4.769, 1.68, 13.157], [6.886, 4.116, 18.72], [5.396, 4.315, 13.101], [10.571, 3.964, 15.582], [7.514, 5.909, 15.492], [3.159, 9.288, 15.054], [1.03, 0.361, 12.847], [1.948, 4.645, 13.833], [5.305, 0.254, 18.394], [4.155, 7.877, 15.428], [8.92, 6.923, 13.696], [8.795, 3.961, 20.413], [2.139, 3.869, 16.487]]}, "run_times": ["melt and quench of 2 cells with the learned potential PET-MAD, 64 runs (168 atoms): 3,576 to 6,918 s each on 4 vCPUs (AMD EPYC, Intel Xeon).", "r²SCAN relaxation, 127 runs (168 atoms): 183 to 1,219 s each on 16 vCPUs (AMD EPYC, Intel Xeon).", "HSE06 single point, 4 runs (168 atoms): 518 to 1,259 s each on 16 vCPUs (AMD EPYC, Intel Xeon)."]}